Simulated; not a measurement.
{"formula": "Ag3Au2Zn8", "space_group": "R-3m", "property": "Mössbauer parameters", "of": {"nucleus": "197Au"}, "method": {"name": "r²SCAN", "program": "dft", "known_error": "Those of linear gold(I) were 11 to 38% too small, and those of square-planar gold(III) up to 1.9 mm/s off, most of all where the measured one is near zero."}, "notes": ["Spin–orbit coupling is left out, which can move the gradients at and beside Au. In our tests it moved some heavy elements' by next to nothing, and Bi's in Bi₂Se₃ by over half."], "structure": {"cell": {"a": 4.991, "c": 28.927}, "sites": [["Ag", "3a", 0, 0, 0], ["Ag", "6c", 0, 0, 0.1835], ["Au", "6c", 0, 0, 0.3605], ["Zn", "6c", 0, 0, 0.2747], ["Zn", "18h", 0.1656, 0.8344, 0.1038]], "relaxed_in": "r²SCAN", "starting_structure": "a calculated one from the Alexandria database"}, "values": {"sites": {"Au": {"isomer_shift_mm_per_s": null, "quadrupole_splitting_mm_per_s": -0.98, "Vzz_1e21_V_per_m2": -9.29, "asymmetry": 0, "Vzz_axis": "along c (towards a neighbouring Zn)"}}}, "ground_state": {"method": "r²SCAN", "program": "dft", "energy_above_hull_meV_per_atom": 89, "magnetic_order": "none"}, "notes_on_the_results": {"notes": ["The parameters are for atoms at rest. Velocities are for the γ ray of 77.3 keV. The splitting has the sign of eQVzz, for the ground level's tabulated quadrupole moment Q of +547 mb (Stone, IAEA, INDC(NDS)-0833, 2021).", "At Au the isomer shift comes out as +1.84 mm/s.", "By Löwdin's projections in the DFT code, Au's d orbitals hold 9.79 electrons, and dxy + dx²−y² − (dxz + dyz)/2 − dz² is +0.05, with z along the axis of Vzz. These counts move charge from anions to cations, so they compare only between sites with like neighbours, and to about 0.03 electron. A positive imbalance makes Vzz more positive, but uneven p orbitals, which aren't counted, often outweigh it.", "The isomer shift is against a source in Pt, from the density at the nucleus by a straight line that is fitted to the measured shifts of 12 sites. It misses those by nearly a fifth of their range, so the shift isn't given as a value."]}, "run_times": {"this_property": ["r²SCAN single point with electric field gradients (13 atoms, 1,323 k-points): 24 s on 4 vCPUs (AMD EPYC).", "r²SCAN single point with electric field gradients on a coarser k-mesh as a check (13 atoms, 400 k-points): 67 s on 4 vCPUs (Intel Xeon).", "r²SCAN single point (13 atoms, 400 k-points): 66 s on 4 vCPUs (Intel Xeon).", "Together these used 10 vCPU-minutes."]}}